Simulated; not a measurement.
{"formula": "BiRh2O5", "space_group": "Pnma", "property": "relaxed structure and formation energy", "method": {"name": "r²SCAN", "program": "dft", "known_error": "On oxides and halides in our tests, it missed measured formation enthalpies by 0.07 eV per atom and volumes by 1% on average. Its competing phases and elements may have used any of our builds. Put on one zero, their energies agreed within 0.13 meV per atom in nine of ten, but about one magnetic run in fifty ended in another state."}, "notes": ["A learned potential took the relaxation's first steps, and DFT finished it. No distortion of lower symmetry was looked for, except any that an order of spins or orbitals brings, so the crystal may be unstable against one.", "The values with spin–orbit coupling rest on a further run, with no atom moved. All the others leave it out. In our tests on four compounds of Pb, formation energies lay 0.12 eV per atom below measured enthalpies on average without the coupling, and 0.03 below with it.", "The hull is built from a list of measured and predicted phases of these elements, in the same method. Most of those were relaxed by a learned potential and then loosely by DFT, which in a few left the potential's cell as it was.", "In our tests the cohesive energies of 22 transition metals missed by 0.4 eV per atom on average, and a compound carries its elements' errors in proportion.", "Without spin–orbit coupling, which lowers free atoms of Tl, Pb, Bi and Po, the cohesive energy is too high.", "The states at the Fermi level are averaged over about 0.1 eV.", "A label such as O1 counts that element's sites, in the structure's order.", "The formation energy is relative to rhombohedral Bi, fcc Rh and O₂ molecules.", "Our list of phases has no other structure of this formula, so none was compared."], "values": {"formation_energy_eV_per_atom": -1.067, "energy_above_hull_meV_per_atom": 0, "cohesive_energy_eV_per_atom": 4.49, "band_gap_eV": 0.0, "states_at_fermi_level_per_eV_per_atom": 0.34, "unenhanced_sommerfeld_coefficient_mJ_per_K2_per_mol_of_atoms": 0.81, "density_g_per_cm3": 8.94, "volume_Å3_per_atom": 11.49, "magnetic_order": "none", "formation_energy_with_spin_orbit_eV_per_atom": -1.011, "band_gap_with_spin_orbit_eV": 0.0, "states_at_fermi_level_with_spin_orbit_per_eV_per_atom": 0.34, "dimensions_of_bonding": 3, "is_polar": false, "nearest_neighbours_Å": {"Rh–O": 1.98, "Bi–O": 2.19}, "neighbours": {"Bi": "7 O at 2.19 to 2.57 Å", "Rh": "6 O at 1.98 to 2.08 Å [RhO₆ octahedron, angles 81 to 99°]", "O1": "2 Rh at 2.08 Å and 1 Bi at 2.19 Å", "O2": "2 Rh at 1.98 and 2.00 Å (99° apart) and 2 Bi at 2.26 and 2.48 Å", "O3": "3 Rh (1 at 2.00, 1 at 2.03 and 1 at 2.06 Å) and 1 Bi at 2.57 Å"}, "shortest_distances_of_other_pairs_Å": {"Rh–Rh": 3.04, "Bi–Rh": 3.32, "Bi–Bi": 3.57}, "lowest_mixture_of_other_formulas": [{"formula": "Bi12Rh12O41", "space_group": "Imm2", "share_of_atoms": 0.677, "formation_energy_eV_per_atom": -1.131, "structure_is_from": "the Materials Project"}, {"formula": "Rh2O3", "space_group": "Pbcn", "share_of_atoms": 0.26, "formation_energy_eV_per_atom": -0.894, "structure_is_from": "the Materials Project"}, {"formula": "RhO2", "space_group": "P4_2/mnm", "share_of_atoms": 0.062, "formation_energy_eV_per_atom": -0.956, "structure_is_from": "the Materials Project"}], "energy_above_that_mixture_meV_per_atom": -8}, "structure": {"cell": {"a": 7.125, "b": 10.056, "c": 5.131}, "sites": [["Bi", "4c", 0.2422, 0.25, 0.2229], ["Rh", "8d", 0.0789, 0.559, 0.2505], ["O", "4c", 0.379, 0.25, 0.605], ["O", "8d", 0.0212, 0.1175, 0.4033], ["O", "8d", 0.1679, 0.0487, 0.9327]], "relaxed_in": "r²SCAN", "before_relaxation": {"source": "a guess, made by putting other elements into another crystal's structure, and relaxing or resizing it with learned potentials", "space_group": "Pnma", "cell": {"a": 7.135, "b": 10.05, "c": 5.13}, "sites": [["Bi", "4c", 0.2374, 0.25, 0.2224], ["Rh", "8d", 0.0797, 0.5595, 0.2496], ["O", "4c", 0.3796, 0.25, 0.6007], ["O", "8d", 0.0177, 0.117, 0.4034], ["O", "8d", 0.168, 0.0507, 0.9311]]}}, "notes_on_the_results": {"notes": ["Through its 7 O, Bi shares edges with 2 Bi and 4 Rh, and corners with 8 Rh. Through its 6 O, Rh shares edges with 2 Bi and 2 Rh, and corners with 4 Bi and 5 Rh (Rh–O–Rh 124 to 135°).", "The relaxed crystal is itself among the listed phases, one built by analogy with a form of CeRh₂O₅.", "No lower state came from starting with parallel or opposed spins.", "Its Fermi level lies about 0.4 eV below a gap of about 0.9 eV, with 4 holes between them for every 32 atoms."]}, "run_times": {"relaxation_and_ground_state": ["The learned potential PET-MAD, first guess at the structure, which DFT may not use (32 atoms): 25 s on 4 vCPUs (AMD EPYC).", "r²SCAN single point, 13 runs: from 9 s (32 atoms, 80 k-points, light settings) to 1.8 min (64 atoms, 48 k-points, spin-polarised, light settings) on 16 vCPUs, summing to 7.0 min.", "r²SCAN relaxation (32 atoms, 108 k-points, 7 steps): 64 s on 16 vCPUs (Intel Xeon).", "r²SCAN single point with band energies (32 atoms, 120 k-points, bands at 138 k-points): 85 s on 16 vCPUs (Intel Xeon).", "r²SCAN single point with density of states (32 atoms, 64 k-points, 512-point k-mesh for the density of states): 48 s on 16 vCPUs (Intel Xeon).", "r²SCAN+SOC single point with density of states (32 atoms, 64 k-points, 512-point k-mesh for the density of states): 91 s on 16 vCPUs (Intel Xeon).", "Together these used 3.2 vCPU-hours."]}}